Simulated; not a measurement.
{"formula": "FeIr8", "space_group": "I4/mmm", "property": "relaxed structure and formation energy", "method": {"name": "r²SCAN", "program": "dft", "known_error": "On magnetic metals in our tests, it missed measured formation enthalpies by 0.08 eV per atom and volumes by 2% on average. Its competing phases and elements may have used one too. Put on one zero, their energies agreed within 0.13 meV per atom in nine of ten, but about one magnetic run in fifty ended in another state."}, "notes": ["A learned potential took the relaxation's first steps, and DFT finished it. No distortion of lower symmetry was looked for, except any that an order of spins or orbitals brings, so the crystal may be unstable against one.", "The values with spin–orbit coupling rest on a further run, with no atom moved and the spins started along c. All the others leave it out.", "The hull is built from a list of measured and predicted phases of these elements, in the same method. Most of those were relaxed by a learned potential and then loosely by DFT, which in a few left the potential's cell as it was.", "In our tests the cohesive energies of 22 transition metals missed by 0.4 eV per atom on average, and a compound carries its elements' errors in proportion.", "The states at the Fermi level are averaged over about 0.1 eV.", "A label such as Ir1 counts that element's sites, in the structure's order.", "The formation energy is relative to ferromagnetic bcc Fe and fcc Ir.", "Our list of phases has no other structure of this formula, so none was compared.", "r²SCAN puts the magnetic metals Cr, Fe and Co too low in energy beside many of their compounds, so one that has been made can seem unstable, most of all where that element is among its competing phases. In our tests, the formation energies of CoSb, Co₂P, Zr₂Co, HfCo₂, FeGe, FeSi and Cr₃Si lay about 0.1 to 0.2 eV per atom above measured ones, but those of Pt's alloys with Cr or Fe (CrPt₃, FePt, FePt₃ and Fe₃Pt) lay about as far below.", "r²SCAN can give a metal moments that are too large, or that the real one lacks, and can choose the wrong order."], "values": {"formation_energy_eV_per_atom": -0.025, "energy_above_hull_meV_per_atom": 38, "cohesive_energy_eV_per_atom": 6.88, "band_gap_eV": 0.0, "states_at_fermi_level_per_eV_per_atom": 0.87, "unenhanced_sommerfeld_coefficient_mJ_per_K2_per_mol_of_atoms": 2.05, "density_g_per_cm3": 20.98, "volume_Å3_per_atom": 14.01, "magnetic_order": "ferromagnetic", "kind_of_order_is_decided_in_this_method": true, "net_moment_μB_per_formula_unit": 1.8, "formation_energy_with_spin_orbit_eV_per_atom": -0.033, "band_gap_with_spin_orbit_eV": 0.0, "states_at_fermi_level_with_spin_orbit_per_eV_per_atom": 0.89, "dimensions_of_bonding": 3, "is_polar": false, "nearest_neighbours_Å": {"Ir–Ir": 2.69, "Fe–Ir": 2.7}, "neighbours": {"Fe": "12 Ir at 2.70 Å [cuboctahedron]", "Ir1": "10 Ir at 2.69 to 2.72 Å and 2 Fe at 2.70 Å [cuboctahedron]", "Ir2": "1 Fe at 2.70 Å and 11 Ir (4 at 2.70, 6 at 2.71 and 1 at 2.72 Å) [cuboctahedron]"}, "shortest_distances_of_other_pairs_Å": {"Fe–Fe": 3.83}, "lowest_mixture_of_other_formulas": [{"formula": "FeIr7", "space_group": "Fm-3m", "share_of_atoms": 0.889, "formation_energy_eV_per_atom": -0.071, "structure_is_from": "Alexandria"}, {"formula": "Ir", "share_of_atoms": 0.111}], "energy_above_that_mixture_meV_per_atom": 38}, "structure": {"cell": {"a": 8.118, "c": 3.827}, "sites": [["Fe", "2a", 0, 0, 0], ["Ir", "8h", 0.3344, 0.3344, 0], ["Ir", "8i", 0.3325, 0, 0]], "relaxed_in": "r²SCAN", "before_relaxation": {"source": "a calculated one from the Alexandria database", "space_group": "I4/mmm", "cell": {"a": 8.141, "c": 3.84}, "sites": [["Fe", "2a", 0, 0, 0], ["Ir", "8h", 0.336, 0.336, 0], ["Ir", "8i", 0.3305, 0, 0]]}}, "notes_on_the_results": {"notes": ["The relaxed crystal is itself among the listed phases, one from Alexandria."]}, "run_times": {"relaxation_and_ground_state": ["The learned potential PET-OMat, first guess at the structure, which DFT may not use (9 atoms): 8 s on 4 vCPUs (Intel Xeon).", "r²SCAN single point, 5 runs (9 atoms): from 7 s (360 k-points, light settings) to 25 s (648 k-points, spin-polarised) on 4 vCPUs (AMD EPYC), summing to 71 s.", "r²SCAN single point, 6 runs (spin-polarised): from 11 s (18 atoms, 180 k-points, light settings) to 90 s (36 atoms, 216 k-points) on 16 vCPUs (AMD EPYC), summing to 3.2 min.", "r²SCAN relaxation, 4 runs (spin-polarised): from 11 s (9 atoms, 320 k-points, 5 steps) to 98 s (36 atoms, 216 k-points, 4 steps) on 16 vCPUs (AMD EPYC), summing to 3.4 min.", "r²SCAN relaxation, 2 runs (36 atoms, spin-polarised): 15 min (80 k-points, 5 steps) and 45 min (216 k-points, 4 steps) on 32 vCPUs.", "r²SCAN single point, 2 runs (36 atoms, 216 k-points, spin-polarised): 5.7 to 12 min each on 32 vCPUs.", "r²SCAN single point with band energies (9 atoms, 648 k-points, bands at 159 k-points, spin-polarised): 18 s on 16 vCPUs (AMD EPYC).", "r²SCAN single point with density of states (9 atoms, 192 k-points, 1,536-point k-mesh for the density of states, spin-polarised): 9 s on 16 vCPUs (AMD EPYC).", "r²SCAN+SOC single point with density of states (9 atoms, 192 k-points, 1,536-point k-mesh for the density of states): 3.9 min on 16 vCPUs (AMD EPYC).", "Together these used 45 vCPU-hours."]}}